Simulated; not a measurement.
{"film": "CuAl2", "face": "θ-CuAl₂(001)", "precursor": "Cu(hfac)(vtms)", "co_reactants": ["AlH(CH3)2"], "abbreviations": {"vtms": "vinyltrimethylsilane, SiC5H12", "Hhfac": "hexafluoroacetylacetone (enol), C5H2O2F6", "hfac": "hexafluoroacetylacetonate, C5HO2F6"}, "about": "A calculated cycle of thermal atomic layer deposition (ALD), in growth on one face of the film itself, so it says nothing of nucleation on another material. Its values are calculated, and use a measurement only where they say so. The precursor and the process may never have been tried, and volatility wasn't calculated. * marks an adsorbed species, (g) a gas and (s) a solid. Formulas show which atoms are joined, and no multiple bonds.", "caveat": "In rev-vdW-DF2's tests of this slab with Cl, CO and an adatom, a finer k-mesh than the energies' moved an energy of adsorption by up to 0.07 eV (5.8%), a wider cell (where the site was the same) by 0.02 eV (1.8%), and more held layers by 0.10 eV (8.0%), where the percentages are of those energies' mean size. The film is taken to be this form of the crystal, though it may grow in another, or be amorphous.", "series": ["Thermal ALD on θ-CuAl₂(001) with AlH(CH3)2, in which the metal's precursor changes", "Thermal ALD on θ-CuAl₂(001) from Cu(hfac)(vtms), in which the co-reactant changes", "Thermal ALD from Cu(hfac)(vtms) and AlH(CH3)2, in which the film or its face changes"], "conditions": "Cu(hfac)(vtms) at 10 Pa for 2 s, then AlH(CH3)2 at 100 Pa for 10 s, each followed by 5 s in vacuum. Single AlH(CH3)2 units are in equilibrium with larger molecules, which are taken to land as such units with no barrier.", "method": {"slab": "The slab was cut from the crystal at rev-vdW-DF2's lattice (a = 6.044, c = 4.870 Å), and is 7.1 Å thick, with its lowest 55% of atoms held and Al outermost. In rev-vdW-DF2 it had the lowest surface energy of 29 endings of 9 low-index faces that aren't polar, each in its smallest cell, at chemical potentials midway between those of the film's equilibria with its two neighbouring solids.", "dft": "Plane-wave PAW DFT in our DFT code. Each adsorbed fragment and each step was calculated alone on a slab about 11 to 14 Å wide. Learned potentials proposed poses and paths, and rev-vdW-DF2 gave the structures and the adsorbates' harmonic vibrations. r²SCAN+rVV10, optB88-vdW and RPBE are single points on those. optB88-vdW is close kin to rev-vdW-DF2, so their agreement shows little. RPBE has no dispersion, and can leave a molecule unbound on those structures, which acts as a false barrier to its landing, so its kinetics means little for bulky precursors.", "network": "The steps were listed by rule: the loss of each ligand, the scissions of small fragments, chosen transfers of H and of ligands, and the ways to volatile products. A step outside that list may be faster. A metal complex or silane that any of our cycles doses is taken only in the pose in which it lands, even where a step makes it on the face. Some have a form that is lower by 0.2 to about 2 eV, so such a step can be far too slow. A larger ligand breaks down only by the one or two routes that a rough search with the learned potential PET-MAD found easiest, and takes H in one order. That choice matters: for one Ru precursor, adding other cycles' carbon fragments cut the growth 7 to 600 times, and the precursor's own deposition thousands of times. The co-reactant by itself runs on all this cycle's steps, which depend on the precursor's ligands, so its own deposit, and whether growth counts as self-limited, can differ greatly between cycles on one face.", "rates": "Harmonic transition-state theory, on the adsorbates' own modes less a saddle's lowest, with those under 50 cm⁻¹ raised to that, and ideal gases with their full entropy. There's no tunnelling, and equivalent paths count once. Diffusion and a molecule's landing in its adsorbed state are assumed to have no barrier. An atom joins or leaves a solid, with no barrier, as a bare adatom. On a flat face a lone one usually lies well above the solid, so the last ligand may leave more easily at a real step or island. A metal atom can also do so with one of the face's O, as at a kink, and in a further run with one halogen. Either can give etching, which may or may not be real. Where DFT's layers of a compound film's own elements, or of Al or Zn, gather into islands, atoms also pass straight between those and the solids, which can speed etching as well as growth, though a step's values are a lone adatom's. Other atoms first have to leave theirs.", "simulation": "Our own mean-field rate equations, with 15 sites a nm² and nothing fitted to measurements, ran from the clean face for up to 100 cycles. Residues can go on building up for thousands, so even a growth that isn't marked as still changing may later fall, or stop. By-products never return, one with a metal, Si or B but no C or H leaves no faster than its vapour pressure in that functional allows (where it isn't also a reactant, and the calculated solids and 100 Pa of O2 can make it up; RPBE's is often many powers of ten above the others', and can give false etching), and the face keeps its structure. In a cycle, residues stay on top and block the face, and a solid that their chemical potentials favour is only noted. The precursor was also run by itself, on the steps that all its cycles on this face share, and once more with its metal's carbides, nitrides, oxides and phosphides free to grow and one atomic layer of the film within reach. Any carbon of its own can also become graphite, with no barrier, in a third such run, and in no other. In those three its own O, and its N except on a nitride, are crowded as its other fragments are. No other solid has a surface of its own, so the model can miss the growth of an oxide that ends a real window. The cycles ended sooner only where they repeated exactly, or were very slow to integrate. Any others are marked as still changing if their deposit varied by over 5% plus 0.005 atoms a nm² in the last 30, unless they swing. A swing's mean can depend on the time steps. The metal and each calculated compound of the film's two elements can grow, with no barrier to nucleation or to mixing, though a bare metal atom reaches a compound only through its pure solid, and one atomic layer of the earlier film can react in each cycle, or in the whole of a reactant's run by itself. Many windows rest on that depth. Bare foreign adatoms that are under 1e-20 a site name no solid, unless the face also holds islands of them, or bare carbon chains.", "crowding": "A fragment's binding weakens as in DFT's layers of it, or of one with the same two or more atoms other than H, and steeply beyond the densest, which a small cell can make too sharp for a large ligand. Any other, and NH3, is raised by the layer's spreading pressure times its van der Waals footprint, and if it's volatile by at most its binding. Any attraction in DFT's layers is left out, unless single atoms gather into islands. A gas with a calculated vapour pressure counts as volatile above 1e-4 Pa, a sharp switch that can itself start or stop the growth. Only this cycle's own layers lend their curves, so another cycle on this face may crowd the same fragment differently. A molecule that may lie on top of the layer takes almost no room, so one that evaporates slowly can pile up past a layer. A metal complex's saddle is raised as its reactants are, and any other by the mean of its two sides. There are no hydrogen bonds between unlike species, so NH3 and H2O are hindered too much. In 5678 of our rev-vdW-DF2 calculations of a fragment or a saddle in a layer of another, made after this rule was chosen, the mean rise was 0.52 eV, and 0.80 eV by this rule, whose mean error was 0.50 eV (77% of the rises' mean size). 40% of those layers were of O, CO, Cl or F, and 75% on pure metals. A full layer can jam, since a step's products need their whole size in it, which can give a false lack of growth. Growth can be very sensitive to those sizes: making one residue 7% smaller cut one cycle's a hundredfold, and giving fragments that differ only in H their own sizes, in place of one, moved some onsets by over 200 K, in several functionals alike. The model also assumes that H crowds only H, that bare metal atoms crowd only each other, that a co-reactant's own O, N, halogen, Si, B, Al or Zn species crowd only each other (but for O beside a halide or oxide precursor), and that all the rest crowd each other. In DFT's layers those groups do crowd each other. The assumption stands in for a real layer's defects and for reactions on top of it, so the groups' amounts can add up to more than a real face holds. One further run has a single group. Where a layer was calculated in two cells, and its lone fragment binds more strongly in the wider one than in the narrower, that gain is left out, as is any smaller repulsion."}, "checks_against_measurements": ["This model missed our pass mark against published processes (70% of each outcome right, and temperatures within 50 K, better than guessing their median and 75% in order). So did an earlier version, whose cases guided its changes. It ran at its own doses, on flat faces, and is fitted to no case, but wasn't built blind to any. Growth counted, self-limited or not, at any temperature that the paper tried, unless one foreign solid stayed favoured. The figures are rev-vdW-DF2's. Its new cases are too few for a pass. Of 6 processes that grew the metal, it grew it in 3, but all of those are just old cases with one more dose. In 6 that grew an oxide or a nitride, it grew no metal, but nothing else either. For 7 precursors, its temperatures of decomposition were a mean 219 K from the published ones (42% of the absolute temperature; +162 K with its sign), or 120 K (23%; +40 K) if their carbon can become graphite, against 85 K for guessing their median. Many of the published ones are only upper bounds, and one is disputed. On the old cases, which are no test of the changes, it grew the metal in 19 of the 24 that did (RPBE in 4, and rev-vdW-DF2 in 2 if every adsorbate crowds every other), and wrongly in 3 of the 11 that didn't. It was off by 78 K (16%; +58 K) in 18 lowest reported temperatures of growth, against 47 K for guessing, and by 267 K (50%; +255 K) in 8 of decomposition, or 126 K (24%; +37 K) with graphite, against 86 K. Temperatures outside 50 to 650 °C count as those ends, and without graphite 9 of the 15 precursors didn't decompose below 650 °C. Most of the processes that grew the metal burn the ligands of Ru, Rh or Ir, and none confirms the model's growth from a chloride, or of a silicide or an aluminide.", "Against the tabulated enthalpies of 26 whole reactions of 12 precursors (halides, carbonyls and RuO₄), for each molecule of precursor, the mean absolute error was 1.57 eV (47% of the mean size) in rev-vdW-DF2, 1.59 (47%) in r²SCAN+rVV10, 1.94 (57%) in optB88-vdW and 1.76 (52%) in RPBE. Every one was too far uphill in every method, so the methods' spread doesn't show this error. VASP repeated three of them in all but RPBE, and was a further 0.05 to 0.36 eV uphill (2% to 13% of the error). In rev-vdW-DF2, 93 differences between them of over 0.3 eV (5.1 on average) were 15% off, and 95% had the right sign. So rev-vdW-DF2 missed our pass mark (0.5 eV and 15%). For 3 that burn two precursors' ligands, the mean absolute error was 5.53 eV (8.9% of the mean size) in rev-vdW-DF2, 4.46 (7.1%) in r²SCAN+rVV10, 5.67 (9.1%) in optB88-vdW and 4.88 (7.8%) in RPBE. So rev-vdW-DF2 missed our pass mark (the same).", "Against 15 barriers of small molecules on Ru, Rh, Ir and NiAl, derived from measurements (three are those of functionals that match molecular beams, one of them RPBE), the mean absolute error was 0.41 eV (46% of the mean size) in rev-vdW-DF2, 0.50 (55%) in r²SCAN+rVV10, 0.35 (39%) in optB88-vdW and 0.16 (18%) in RPBE. On average rev-vdW-DF2 put the 7 from the gas 0.56 eV (77%) too low, the 5 splittings on the surface 0.29 eV (31%) too low and the 3 recombinations 0.28 eV (22%) too high. In rev-vdW-DF2, 29 differences between them of over 0.2 eV (0.87 on average) were 58% off, and 86% had the right sign. So rev-vdW-DF2 missed our pass mark (0.2 eV and 25%, with differences under 50% off and 85% right in sign). RPBE met it. Trends between faces are barely tested. No measured case had a halogen, a precursor or a large ligand, or was on Mo or a silicide.", "Against 9 binding energies of H, O and small molecules on Ru, Rh and Ir, derived from measurements, the mean absolute error was 0.33 eV (29% of the mean size) in rev-vdW-DF2, 0.49 (43%) in r²SCAN+rVV10, 0.33 (29%) in optB88-vdW and 0.29 (25%) in RPBE. In rev-vdW-DF2, all of them were too strong. RPBE's error is mostly that of NH₃ and two alkanes, which it binds too weakly or not at all. In rev-vdW-DF2, 7 differences between them of over 0.2 eV (0.61 on average) were 25% off, and 100% had the right sign. So rev-vdW-DF2 missed our pass mark (0.2 eV and 25%, with differences under 50% off and 85% right in sign). Trends between faces are barely tested. No measured case had a halogen, a precursor or a large ligand, or was on Mo or a compound."], "this_network": {"fragments": 96, "steps": {"with a saddle": 129, "with an estimated top": 3, "dropped, since a fragment of theirs falls apart by itself": 2}, "layers": 17}, "how_steps_are_given": "Each functional's list is the reaction energy and the barrier (electronic, in eV), and log10 of the rate constant per second at 200, 300 and 400 °C. All are for the bare face, and count from reactants that lie apart, so crowding changes them. A rate is the constant times each reactant's coverage, and a landing's is for one site at its dose's pressure. The bonds and the prefactor are rev-vdW-DF2's, and the prefactor goes with the electronic barrier at 300 °C. The lists of fastest steps rank only scissions, chosen transfers and desorption, and not additions or most other reverse steps, which may be faster.", "cycle": {"simulation": "rev-vdW-DF2's at 250 °C", "outcome": "the cycles deposit an excess of the co-reactant's metal, off the film's composition, with solid C favoured; the co-reactant by itself, from the clean face, goes on depositing its own metal", "its last cycle's balance for each Cu atom, to two figures, without traces but with side reactions, which an endless supply of gas can make huge": "Cu(hfac)(vtms)(g) + 2.5e+06 [AlH(CH3)2]2(g) + 11000 [AlH(CH3)2]3(g) + 560000 AlH(CH3)2(g) → 0.1 Cu2Al3(s) + 0.75 CuAl2(s) + 0.045 CuAl(s) + 1.9e+06 Al(s) + Al(hfac)(CH3)2(g) + 3.8e+06 Al(CH3)3(g) + 5700 AlH2(CH3)(g) + 0.28 AlH3(g) + vtms(g) + 2.8e+06 H2(g) + 0.12 CH3(g) + 6.2 CH4(g)", "route": "One closed route along that cycle's net flows, for one unit of CuAl2. Others run beside it, so its net reaction needn't be the balance.", "net": {"reaction": "Cu(hfac)(vtms)(g) + 7/3 [AlH(CH3)2]3(g) → CuAl2(s) + Al(hfac)(CH3)2(g) + 4 Al(CH3)3(g) + vtms(g) + 7/2 H2(g)", "electronic energy, and free energy at 200, 300 and 400 °C with each gas at 1 bar, in eV": {"rev-vdW-DF2": [0.46, -4.03, -4.88, -5.73], "r²SCAN+rVV10": [0.73, -3.76, -4.61, -5.46], "optB88-vdW": [0.99, -3.5, -4.35, -5.2], "RPBE": [-0.18, -4.67, -5.53, -6.38]}, "by_other_methods": {"about": "Enthalpy at 298 K, partly from measurement. The gases and the solid's free atoms are in each method, in Gaussians, with rev-vdW-DF2's vibrations. The atoms condense by their elements' measured enthalpies of sublimation (CRC Handbook, 2000), and a compound forms from its elements in rev-vdW-DF2. It has no spin–orbit coupling, whose lowering of a heavy atom would put deposition further downhill. No rate or simulation uses it. Against the tabulated enthalpies of 12 reductions of gaseous halides and oxides by H₂, the mean absolute error was 0.46 eV (20% of the mean size) in ωB97M-V, 0.55 (23%) in ωB97M(2) and 0.35 (15%) in CCSD(T). So ωB97M-V missed our pass mark (0.5 eV and 15%). On the 26 reactions by which the slabs' methods were checked, the mean absolute error was 0.72 eV (21% of the mean size) in ωB97M-V, 0.85 (25%) in ωB97M(2) and 0.32 (9.4%) in CCSD(T). On the 3 that burn ligands, the mean absolute error was 1.68 eV (2.7% of the mean size) in ωB97M-V, 1.68 (2.7%) in ωB97M(2) and 0.32 (2.1%) in CCSD(T) (on the 1 that gave a value). No scored case had Rh or Ir.", "enthalpy_at_25_°C_eV": {"CCSD(T)": 0.69, "ωB97M(2)": 0.71}}}, "doses": [{"dose": "Cu(hfac)(vtms)", "sum": "Al(s) + Cu(hfac)(vtms)(g) + 2 Al* + CH2* → CuAl2(s) + AlH(hfac)* + vtms(g) + CH*", "steps": [{"step": "Cu(hfac)(vtms)(g) → Cu(hfac)(vtms)*", "rev-vdW-DF2": [-3.35, 0.0, 3.6, 3.6, 3.5], "r²SCAN+rVV10": [-3.55, 0.0, 3.6, 3.6, 3.5], "optB88-vdW": [-3.68, 0.0, 3.6, 3.6, 3.5], "RPBE": [-1.24, 0.0, 3.6, 3.6, 3.5]}, {"step": "Cu(hfac)(vtms)* → Cu(vtms)* + hfac*, with no saddle by assumption", "note": "Many starts of Cu(hfac)(vtms)* fell apart as they relaxed on the learned potential PET-MAD, so the simulation lets it split and rejoin with no saddle, beside any path that has one. DFT didn't test that.", "reaction_energy_eV": {"rev-vdW-DF2": -1.07, "r²SCAN+rVV10": -1.0, "optB88-vdW": -1.06, "RPBE": -1.0}}, {"step": "Cu(vtms)* → Cu* + vtms*", "rev-vdW-DF2": [-0.2, 0.31, 8.6, 9.1, 9.5], "r²SCAN+rVV10": [-0.37, 0.39, 7.8, 8.5, 8.9], "optB88-vdW": [-0.3, 0.18, 10.0, 10.3, 10.5], "RPBE": [-0.02, 0.56, 6.0, 6.9, 7.6], "bonds_at_the_saddle": "Cu–C 2.76 Å", "log10_prefactor": 11.9}, {"step": "vtms* → vtms(g)", "rev-vdW-DF2": [1.48, 1.48, 2.8, 5.5, 7.3], "r²SCAN+rVV10": [1.71, 1.71, 0.4, 3.5, 5.6], "optB88-vdW": [1.58, 1.58, 1.7, 4.6, 6.5], "RPBE": [0.54, 0.54, 12.9, 13.1, 13.1], "log10_prefactor": 18.5}, {"step": "CH2* → CH* + H*", "rev-vdW-DF2": [0.39, 1.38, 0.3, 2.6, 4.2], "r²SCAN+rVV10": [0.57, 1.6, -2.0, 0.7, 2.6], "optB88-vdW": [0.3, 1.38, 0.3, 2.6, 4.2], "RPBE": [0.38, 1.42, -0.2, 2.2, 3.9], "bonds_at_the_saddle": "C–H 1.60 Å", "log10_prefactor": 14.7}, {"step": "Al(s) → Al*", "reaction_energy_eV": {"rev-vdW-DF2": 0.06, "r²SCAN+rVV10": 0.16, "optB88-vdW": 0.0, "RPBE": 0.04}}, {"step": "Al* + hfac* → Al(hfac)*", "rev-vdW-DF2": [0.67, 0.75, 4.9, 6.4, 7.5], "r²SCAN+rVV10": [0.45, 0.75, 4.9, 6.4, 7.5], "optB88-vdW": [0.78, 0.83, 4.1, 5.7, 6.9], "RPBE": [0.7, 0.77, 4.8, 6.3, 7.3], "bonds_at_the_saddle": "Al–O 2.70 Å", "log10_prefactor": 13.0}, {"step": "Al(hfac)* + H* → AlH(hfac)*", "rev-vdW-DF2": [-0.73, 9.5, 10.0, 10.4], "r²SCAN+rVV10": [-0.74, 0.43, 7.9, 8.7, 9.3], "optB88-vdW": [-0.78, 0.25, 9.8, 10.3, 10.7], "RPBE": [-0.79, 0.02, 12.3, 12.3, 12.4], "bonds_at_the_saddle": "Al–H 3.30 Å", "log10_prefactor": 12.5}, {"step": "Cu* → Cu(s)", "reaction_energy_eV": {"rev-vdW-DF2": -0.4, "r²SCAN+rVV10": -0.4, "optB88-vdW": -0.36, "RPBE": -0.32}}, {"step": "1/2 Cu(s) + Al* → 1/2 CuAl2(s)", "times": "2", "reaction_energy_eV": {"rev-vdW-DF2": -0.31, "r²SCAN+rVV10": -0.4, "optB88-vdW": -0.26, "RPBE": -0.27}}]}, {"dose": "AlH(CH3)2", "sum": "AlH(hfac)* + 7/3 [AlH(CH3)2]3(g) + CH* → Al(s) + Al(hfac)(CH3)2(g) + 4 Al(CH3)3(g) + 2 Al* + 7/2 H2(g) + CH2*", "steps": [{"step": "AlH(hfac)* → Al(hfac)* + H*", "rev-vdW-DF2": [0.73, 1.02, 2.4, 4.3, 5.6], "r²SCAN+rVV10": [0.74, 1.17, 0.8, 2.9, 4.5], "optB88-vdW": [0.78, 1.03, 2.3, 4.2, 5.5], "RPBE": [0.79, 0.81, 4.7, 6.1, 7.2], "bonds_at_the_saddle": "Al–H 3.30 Å", "log10_prefactor": 13.2}, {"step": "[AlH(CH3)2]3(g) → 3 AlH(CH3)2*", "times": "7/3", "rev-vdW-DF2": [-2.0, 0.0, 2.6, 1.5, -1.0], "r²SCAN+rVV10": [-2.23, 0.0, 2.7, 2.1, 1.0], "optB88-vdW": [-2.01, 0.0, 3.2, 2.1, -0.3], "RPBE": [-0.78, 0.0, 0.3, -2.1, -4.5]}, {"step": "AlH(CH3)2* → Al(CH3)2* + H*", "times": "4", "rev-vdW-DF2": [0.43, 0.45, 8.0, 8.8, 9.4], "r²SCAN+rVV10": [0.43, 0.61, 7.0, 8.1, 8.9], "optB88-vdW": [0.48, 0.48, 7.5, 8.4, 9.1], "RPBE": [0.51, 0.51, 7.1, 8.1, 8.8], "bonds_at_the_saddle": "Al–H 2.59 Å", "log10_prefactor": 12.8}, {"step": "AlH(CH3)2* → AlH(CH3)* + CH3*", "times": "3", "rev-vdW-DF2": [-0.07, 0.17, 9.7, 10.0, 10.2], "r²SCAN+rVV10": [0.03, 0.1, 10.4, 10.6, 10.7], "optB88-vdW": [-0.15, 0.22, 9.1, 9.5, 9.8], "RPBE": [-0.19, 8.5, 9.0, 9.4], "bonds_at_the_saddle": "Al–C 2.66 Å", "log10_prefactor": 11.5}, {"step": "AlH(CH3)* → Al(CH3)* + H*", "times": "3", "rev-vdW-DF2": [0.34, 0.5, 8.5, 9.4, 10.1], "r²SCAN+rVV10": [0.33, 0.6, 7.5, 8.6, 9.3], "optB88-vdW": [0.43, 0.48, 8.7, 9.6, 10.2], "RPBE": [0.37, 0.44, 9.2, 10.0, 10.6], "bonds_at_the_saddle": "Al–H 3.47 Å", "log10_prefactor": 13.9}, {"step": "Al(CH3)* → Al* + CH3*", "times": "3", "rev-vdW-DF2": [-0.18, 0.32, 8.5, 9.1, 9.4], "r²SCAN+rVV10": [-0.04, 0.44, 7.2, 8.0, 8.5], "optB88-vdW": [-0.23, 0.31, 8.6, 9.1, 9.5], "RPBE": [-0.16, 0.45, 7.1, 7.9, 8.5], "bonds_at_the_saddle": "Al–C 2.38 Å", "log10_prefactor": 11.9}, {"step": "Al(hfac)* + CH3* → Al(hfac)(CH3)*", "rev-vdW-DF2": [-0.93, 5.8, 6.9, 7.6], "r²SCAN+rVV10": [-0.92, 0.46, 7.2, 8.0, 8.6], "optB88-vdW": [-1.05, 0.61, 5.5, 6.6, 7.4], "RPBE": [-0.88, 0.56, 6.1, 7.1, 7.8], "bonds_at_the_saddle": "Al–C 2.51 Å", "log10_prefactor": 12.0}, {"step": "Al(hfac)(CH3)* + CH3* → Al(hfac)(CH3)2*", "rev-vdW-DF2": [0.25, 0.74, 3.1, 4.6, 5.6], "r²SCAN+rVV10": [0.23, 0.53, 5.4, 6.4, 7.2], "optB88-vdW": [0.3, 0.86, 1.9, 3.6, 4.7], "RPBE": [0.34, 1.0, 0.4, 2.3, 3.7], "bonds_at_the_saddle": "Al–C 2.74 Å", "log10_prefactor": 11.1}, {"step": "Al(hfac)(CH3)2* → Al(hfac)(CH3)2(g)", "rev-vdW-DF2": [2.5, 2.5, -6.1, -1.5, 1.7], "r²SCAN+rVV10": [2.61, 2.61, -7.3, -2.5, 0.8], "optB88-vdW": [2.75, 2.75, -8.8, -3.8, -0.2], "RPBE": [0.61, 0.61, 13.0, 13.1, 13.1], "log10_prefactor": 20.4}, {"step": "Al(CH3)2* + CH3* → Al(CH3)3*", "times": "4", "rev-vdW-DF2": [0.06, 0.23, 9.2, 9.7, 10.0], "r²SCAN+rVV10": [0.05, 0.16, 10.0, 10.3, 10.5], "optB88-vdW": [0.02, 0.25, 9.0, 9.4, 9.8], "RPBE": [0.09, 0.38, 7.6, 8.3, 8.8], "bonds_at_the_saddle": "Al–C 2.66 Å", "log10_prefactor": 11.6}, {"step": "Al(CH3)3* → Al(CH3)3(g)", "times": "4", "rev-vdW-DF2": [0.98, 0.98, 7.4, 9.1, 10.2], "r²SCAN+rVV10": [1.14, 1.14, 5.8, 7.7, 9.1], "optB88-vdW": [1.03, 1.03, 6.9, 8.7, 9.9], "RPBE": [0.21, 0.21, 13.0, 13.1, 13.1], "log10_prefactor": 17.7}, {"step": "CH* + H* → CH2*", "rev-vdW-DF2": [-0.39, 0.99, 3.2, 5.0, 6.2], "r²SCAN+rVV10": [-0.57, 1.03, 2.7, 4.6, 5.9], "optB88-vdW": [-0.3, 1.08, 2.2, 4.2, 5.5], "RPBE": [-0.38, 1.04, 2.6, 4.5, 5.8], "bonds_at_the_saddle": "C–H 1.60 Å", "log10_prefactor": 13.6}, {"step": "2 H* → H2*", "times": "7/2", "rev-vdW-DF2": [0.13, 0.76, 5.3, 6.6, 7.6], "r²SCAN+rVV10": [0.1, 0.66, 6.5, 7.6, 8.4], "optB88-vdW": [0.22, 0.9, 3.9, 5.5, 6.6], "RPBE": [0.07, 0.81, 4.8, 6.2, 7.2], "bonds_at_the_saddle": "H–H 1.10 Å", "log10_prefactor": 13.3}, {"step": "H2* → H2(g)", "times": "7/2", "rev-vdW-DF2": [0.05, 0.05, 11.3, 11.2, 11.2], "r²SCAN+rVV10": [0.05, 0.05, 11.3, 11.3, 11.2], "optB88-vdW": [0.06, 0.06, 11.2, 11.1, 11.1], "RPBE": [-0.01, 0.0, 12.0, 11.8, 11.6], "log10_prefactor": 11.7}, {"step": "Al* → Al(s)", "reaction_energy_eV": {"rev-vdW-DF2": -0.06, "r²SCAN+rVV10": -0.16, "optB88-vdW": 0.0, "RPBE": -0.04}}]}]}, "competing_reactions": {"fastest_steps_of_each_reactant_and_ligand": {"Cu(hfac)(vtms)*": [{"step": "Cu(hfac)(vtms)* → Cu(vtms)* + hfac*, with no saddle by assumption", "values": "as above"}, {"step": "Cu(hfac)(vtms)* → Cu(vtms)* + hfac*", "rev-vdW-DF2": [-1.07, 0.12, 11.5, 11.7, 11.9], "r²SCAN+rVV10": [-1.0, 0.23, 10.3, 10.7, 11.1], "optB88-vdW": [-1.06, 0.09, 11.9, 12.0, 12.2], "RPBE": [-1.0, 0.09, 11.9, 12.0, 12.1], "bonds_at_the_saddle": "Cu–O 2.53 Å", "log10_prefactor": 12.8}, {"step": "Cu(hfac)(vtms)* + H* → Cu(vtms)* + Hhfac*", "note": "Its top isn't a converged saddle, but is held where a learned potential's was.", "rev-vdW-DF2": [-0.47, 0.81, 4.8, 6.2, 7.2], "r²SCAN+rVV10": [-0.58, 0.81, 4.8, 6.2, 7.2], "optB88-vdW": [-0.3, 0.98, 3.0, 4.8, 6.0], "RPBE": [-0.43, 0.98, 3.0, 4.8, 6.0], "log10_prefactor": 13.3}, {"step": "Cu(hfac)(vtms)* → Cu(hfac)(vtms)(g)", "rev-vdW-DF2": [3.35, 3.35, -16.0, -9.8, -5.5], "r²SCAN+rVV10": [3.55, 3.55, -18.1, -11.6, -7.0], "optB88-vdW": [3.68, 3.68, -19.5, -12.7, -8.0], "RPBE": [1.24, 1.24, 6.6, 8.8, 10.3], "log10_prefactor": 19.7}], "AlH(CH3)2*": [{"step": "AlH(CH3)2* → AlH(CH3)* + CH3*", "values": "as above"}, {"step": "AlH(CH3)2* → Al(CH3)2* + H*", "values": "as above"}, {"step": "AlH(CH3)2* → AlH(CH3)2(g)", "rev-vdW-DF2": [1.53, 1.53, 1.5, 4.2, 6.0], "r²SCAN+rVV10": [1.71, 1.71, -0.4, 2.6, 4.7], "optB88-vdW": [1.57, 1.57, 1.2, 3.9, 5.8], "RPBE": [0.97, 0.97, 7.5, 9.1, 10.2], "log10_prefactor": 17.7}], "vtms*": [{"step": "vtms* → vtms(g)", "values": "as above"}, {"step": "vtms* → Si(CH3)3* + CH2CH*", "rev-vdW-DF2": [-0.05, 1.16, 0.1, 2.2, 3.7], "r²SCAN+rVV10": [0.11, 1.3, -1.4, 1.0, 2.7], "optB88-vdW": [-0.07, 1.2, -0.3, 1.9, 3.4], "RPBE": [-0.09, 1.34, -1.7, 0.7, 2.4], "bonds_at_the_saddle": "C–Si 2.60 Å", "log10_prefactor": 12.5}, {"step": "vtms* → Si(CH3)2(CHCH2)* + CH3*", "rev-vdW-DF2": [0.14, 1.68, -4.9, -1.9, 0.3], "r²SCAN+rVV10": [0.3, 1.94, -7.7, -4.2, -1.7], "optB88-vdW": [0.1, 1.69, -5.1, -2.0, 0.2], "RPBE": [0.2, 1.74, -5.6, -2.4, -0.2], "bonds_at_the_saddle": "Si–C 2.76 Å", "log10_prefactor": 12.9}], "hfac*": [{"step": "hfac* → CF3CCHC(CF3)O* + O*", "rev-vdW-DF2": [-1.23, 0.22, 10.9, 11.3, 11.6], "r²SCAN+rVV10": [-1.44, 0.23, 10.7, 11.1, 11.5], "optB88-vdW": [-1.3, 0.18, 11.3, 11.6, 11.9], "RPBE": [-1.35, 0.21, 11.0, 11.4, 11.6], "bonds_at_the_saddle": "C–O 1.89 Å", "log10_prefactor": 13.2}, {"step": "hfac* → CF2C(O)CHC(CF3)O* + F*", "rev-vdW-DF2": [-1.74, 0.4, 9.0, 9.8, 10.4], "r²SCAN+rVV10": [-1.78, 10.4, 10.9, 11.3], "optB88-vdW": [-1.8, 0.46, 8.4, 9.3, 10.0], "RPBE": [-1.77, 0.38, 9.3, 10.0, 10.6], "bonds_at_the_saddle": "C–F 1.66 Å", "log10_prefactor": 13.3}, {"step": "hfac* → CF3C(O)CC(CF3)O* + H*", "rev-vdW-DF2": [0.95, 2.13, -8.1, -4.3, -1.7], "r²SCAN+rVV10": [0.96, 2.1, -7.8, -4.1, -1.5], "optB88-vdW": [0.93, 2.2, -8.9, -5.0, -2.3], "RPBE": [0.8, 2.04, -7.2, -3.6, -1.1], "bonds_at_the_saddle": "C–H 1.75 Å", "log10_prefactor": 14.4}], "CH3*": [{"step": "CH3* → CH2* + H*", "rev-vdW-DF2": [-0.02, 1.47, -2.2, 0.3, 2.0], "r²SCAN+rVV10": [-0.15, 1.42, -1.6, 0.7, 2.4], "optB88-vdW": [-0.06, 1.52, -2.7, -0.1, 1.7], "RPBE": [0.11, 1.64, -4.0, -1.2, 0.8], "bonds_at_the_saddle": "C–H 1.74 Å", "log10_prefactor": 13.2}, {"step": "CH3* → CH3(g)", "rev-vdW-DF2": [2.27, 2.27, -7.6, -3.6, -0.8], "r²SCAN+rVV10": [2.11, 2.11, -5.8, -2.1, 0.4], "optB88-vdW": [2.3, 2.3, -7.8, -3.8, -1.0], "RPBE": [1.95, 1.95, -4.1, -0.8, 1.6], "log10_prefactor": 16.4}]}, "the_precursor_alone": {"about": "One dose and purge of the precursor on the clean face at 400 °C, in rev-vdW-DF2's simulation.", "gases_given_off_less_taken_up_per_nm2": {"Cu(hfac)(vtms)(g)": -1.3, "vtms(g)": 1.3, "H2(g)": 0.068, "C2H2(g)": 0.0089}, "left_on_each_nm2": {"F*": 7.2, "Al*": 3.2, "O*": 2.4, "CCCHCC*": 1.0, "CCCCC*": 0.16, "Al(hfac)*": 0.077}, "one_of_its_routes": "CuAl2(s) + Cu(hfac)(vtms)(g) → 2 CuAl(s) + vtms(g) + CCCHCC* + 6 F* + 2 O*", "steps": [{"step": "Cu(hfac)(vtms)(g) → Cu(hfac)(vtms)*", "values": "as above"}, {"step": "Cu(hfac)(vtms)* → Cu(vtms)* + hfac*, with no saddle by assumption", "values": "as above"}, {"step": "hfac* → CF3CCHC(CF3)O* + O*", "values": "as above"}, {"step": "CF3CCHC(CF3)O* → CF3CCHC(CF2)O* + F*", "rev-vdW-DF2": [-1.98, 0.35, 9.9, 10.5, 10.9], "r²SCAN+rVV10": [-1.88, 0.46, 8.7, 9.5, 10.1], "optB88-vdW": [-2.04, 0.4, 9.4, 10.1, 10.6], "RPBE": [-1.84, 0.37, 9.7, 10.3, 10.8], "bonds_at_the_saddle": "C–F 1.59 Å", "log10_prefactor": 13.6}, {"step": "CF3CCHC(CF2)O* → CF2CCHC(CF2)O* + F*", "rev-vdW-DF2": [-1.28, 0.3, 9.0, 9.6, 10.0], "r²SCAN+rVV10": [-1.03, 0.32, 8.8, 9.4, 9.9], "optB88-vdW": [-1.44, 9.3, 9.8, 10.2], "RPBE": [-1.37, 0.33, 8.8, 9.4, 9.8], "bonds_at_the_saddle": "C–F 1.58 Å", "log10_prefactor": 12.3}, {"step": "CF2CCHC(CF2)O* → CFCCHC(CF2)O* + F*", "rev-vdW-DF2": [-1.93, 0.13, 11.1, 11.4, 11.5], "r²SCAN+rVV10": [-2.09, 0.16, 10.9, 11.1, 11.3], "optB88-vdW": [-2.04, 0.12, 11.2, 11.4, 11.6], "RPBE": [-1.94, 0.17, 10.7, 11.0, 11.3], "bonds_at_the_saddle": "C–F 1.56 Å", "log10_prefactor": 12.5}, {"step": "Cu(vtms)* → Cu* + vtms*", "values": "as above"}, {"step": "CFCCHC(CF2)O* → CF2CCHCCF* + O*", "rev-vdW-DF2": [-1.12, 1.16, 2.0, 4.1, 5.6], "r²SCAN+rVV10": [-1.19, 1.08, 2.9, 4.8, 6.2], "optB88-vdW": [-1.22, 1.09, 2.9, 4.8, 6.2], "RPBE": [-1.14, 1.11, 2.6, 4.6, 6.0], "bonds_at_the_saddle": "O–C 1.96 Å", "log10_prefactor": 14.4}, {"step": "vtms* → vtms(g)", "values": "as above"}, {"step": "CF2CCHCCF* → CCCHCCF2* + F*", "rev-vdW-DF2": [-1.98, 0.06, 11.7, 11.8, 11.9], "r²SCAN+rVV10": [-2.16, 0.0, 12.8, 12.7, 12.6], "optB88-vdW": [-2.02, 0.09, 11.4, 11.6, 11.7], "RPBE": [-1.79, 0.21, 10.1, 10.5, 10.7], "bonds_at_the_saddle": "F–C 1.41 Å", "log10_prefactor": 12.4}, {"step": "CCCHCCF2* → CCCHCCF* + F*", "rev-vdW-DF2": [-1.9, 0.27, 10.0, 10.5, 10.8], "r²SCAN+rVV10": [-1.97, 0.33, 9.4, 10.0, 10.4], "optB88-vdW": [-2.08, 0.25, 10.3, 10.7, 11.0], "RPBE": [-2.2, 0.32, 9.6, 10.1, 10.5], "bonds_at_the_saddle": "C–F 1.62 Å", "log10_prefactor": 12.9}, {"step": "CCCHCCF* → CCCHCC* + F*", "rev-vdW-DF2": [-1.38, 0.4, 9.0, 9.6, 10.1], "r²SCAN+rVV10": [-1.46, 0.5, 8.0, 8.8, 9.4], "optB88-vdW": [-1.45, 0.41, 8.8, 9.6, 10.1], "RPBE": [-1.42, 0.46, 8.3, 9.1, 9.7], "bonds_at_the_saddle": "C–F 1.57 Å", "log10_prefactor": 13.2}, {"step": "Cu* → Cu(s)", "values": "as above"}, {"step": "CuAl2(s) → CuAl(s) + Al*", "reaction_energy_eV": {"rev-vdW-DF2": 0.12, "r²SCAN+rVV10": 0.16, "optB88-vdW": 0.06, "RPBE": 0.08}}, {"step": "Cu(s) + Al* → CuAl(s)", "reaction_energy_eV": {"rev-vdW-DF2": -0.51, "r²SCAN+rVV10": -0.64, "optB88-vdW": -0.46, "RPBE": -0.46}}]}, "by_thermodynamics": {"about": "Each reactant's most favourable overall reaction by itself or with the film, whatever its rate, among the calculated solids and this network's gases, by rev-vdW-DF2's free energy at 300 °C.", "Cu(hfac)(vtms)": {"reaction": "49/3 CuAl2(s) + Cu(hfac)(vtms)(g) → 2/3 Al2O3(s) + 3 Al4C3(s) + 2 AlF3(s) + 52/3 CuAl(s) + SiC(s) + 13/2 H2(g)", "electronic energy, and free energy at 200, 300 and 400 °C with each gas at 1 bar, in eV": {"rev-vdW-DF2": [-26.06, -28.66, -28.89, -29.12], "r²SCAN+rVV10": [-29.19, -31.79, -32.02, -32.25], "optB88-vdW": [-29.01, -31.61, -31.84, -32.07], "RPBE": [-19.35, -21.95, -22.18, -22.41]}, "agreement": "The functionals agree on the sign at 300 °C, where they differ by up to 9.84 eV, or 34% of its mean size."}, "AlH(CH3)2": {"reaction": "5/3 CuAl2(s) + AlH(CH3)2(g) → 2/3 Al4C3(s) + 5/3 CuAl(s) + 7/2 H2(g)", "electronic energy, and free energy at 200, 300 and 400 °C with each gas at 1 bar, in eV": {"rev-vdW-DF2": [-0.55, -1.9, -2.07, -2.25], "r²SCAN+rVV10": [-0.7, -2.04, -2.22, -2.4], "optB88-vdW": [-0.76, -2.11, -2.28, -2.46], "RPBE": [0.45, -0.9, -1.07, -1.25]}, "agreement": "The functionals agree on the sign at 300 °C, where they differ by up to 1.21 eV, or 63% of its mean size."}}, "decomposition_in_the_gas": {"method": "Single points in Gaussian bases in our DFT code, on PBE0-D3(BJ) structures, for the single steps that a search with the learned potential OrbMol-v2 found likeliest. Saddles have transition-state theory's rates, and bonds that break without one a ceiling, from rejoining at every collision. The rates are for 10 Pa of the vapour in 100 Pa of N2, and are forward ones alone, so less is lost where the products rejoin. Surfaces, chains and routes of several steps aren't counted, and can be far faster. Against 5 measured rates of silanes' and aluminium alkyls' eliminations at high pressure, the rates were off by a mean factor of 18.1 in ωB97M-V, 19.8 in PBE0-D3(BJ) and 86.0 in r²SCAN-D4. As free-energy barriers, in ωB97M-V, 8 differences between them of over 0.2 eV (0.68 on average) were 29% off, and 100% had the right sign. So ωB97M-V missed our pass mark (tenfold, with differences under 50% off and 85% right in sign). No transition metal's rate was checked, nor the slowing at low pressure. These rates aren't in the simulation.", "Cu(hfac)(vtms)": {"fastest_at_400_°C": "Cu(hfac)(vtms) → Cu(hfac) + vtms", "log10 of a ceiling on the calculated channels' forward rate per second at 200, 300 and 400 °C": {"ωB97M-V": [1.1, 4.4, 6.4], "PBE0-D3(BJ)": [-0.4, 3.1, 5.6], "r²SCAN-D4": [-4.1, 0.1, 3.0], "ωB97M(2)": [-2.0, 1.8, 4.5], "CCSD(T)": [-1.2, 2.4, 5.0]}}, "AlH(CH3)2": {"fastest_at_400_°C": "AlH(CH3)2 → AlH(CH3) + CH3", "log10 of a ceiling on the calculated channels' forward rate per second at 200, 300 and 400 °C": {"ωB97M-V": [-20.9, -14.0, -9.5], "PBE0-D3(BJ)": [-19.9, -12.5, -7.8], "r²SCAN-D4": [-18.8, -11.5, -6.9], "ωB97M(2)": [-21.1, -13.9, -9.3], "CCSD(T)": [-20.2, -13.2, -8.7]}, "notes_on_the_results": {"doubts": ["The splitting of Al2H2(CH3)4 or Al3H3(CH3)6 isn't counted as decomposition. In ωB97M-V, under 0.1% of the formula units in 10 Pa are single AlH(CH3)2 at 100 °C, and 99.9% at 400 °C. The total lacks their reactions with each other, and the oligomers' own channels."]}}}}, "simulated_growth": {"about": "Simulated every 25 °C. Growth is the metal's atoms a nm² in the last cycle, and counts from 0.15. It's unlimited, as in chemical vapour deposition, if it's over 30 or if a dose of the precursor by itself still deposits over a quarter as much after 200 to 1,900 s of it, on the shared steps, which lack any traps or routes that this cycle's add. That deposit may then still be changing, by tenfold or more. What one reactant deposits otherwise is named at about that share, and etching is a net loss of the metal. Such rates assume an endless supply of gas. Self-limited growth needn't be saturated, since the cycle may clear the residues that stop a reactant by itself. A window is where growth is self-limited, the metal's share of the deposit is within 9 at.% of the film's, the precursor doesn't go on depositing with its residues, and no foreign solid is named. One is named only if it's favoured at the end of every dose (in unlimited growth, of the precursor's), among the elements and the incomplete set of compounds, nearly all binary, that were calculated. The face also has to hold over one atom a nm² of each of its foreign elements, even if only in whole ligands, so a solid may be favoured within a window too. Of several, the one that gains most for each of its atoms is named, though another may be more stable. Where the cycles swing, and no solid passes that test in all of them, one that passes it in over half of them is named. All four functionals put every checked deposition from a halide, a carbonyl or RuO4 too far uphill, by about half of its enthalpy's mean size, so a lack of growth, or etching, may be false even where they agree.", "doubt": "The precursor's carbon has no sink in the model's main runs, so any that stays shuts the face, and limits the growth by assumption. A lack of deposition by the precursor alone, or a window's upper end, is therefore no sign that it's stable. In the other limit, if its carbon can also become graphite with no barrier, which may be too easy, the precursor alone still stops up to 650 °C in rev-vdW-DF2. Other residues, or fragments that don't reach bare C, can still shut the face, so that is no sign of stability either. No calculated solid limits how fast AlH3 can leave, so that volatility is assumed. At 150 °C in optB88-vdW the cycles don't settle, but swing, and their mean is given. Such swings need the model's uniform layer, and may not be real. Near or below the simulated amounts of F* and O*, DFT's layers rebuild the face or react, so their saturation is unsure, and a real face may go on reacting.", "rev-vdW-DF2": {"outcomes": {"50 °C": "no growth of CuAl2, with solid Al2O3 favoured; the co-reactant by itself, from the clean face, goes on depositing its own metal", "75 °C": "the cycles deposit an excess of the co-reactant's metal, with solid Al2O3 favoured; the co-reactant by itself, from the clean face, goes on depositing its own metal", "100 °C": "no growth of CuAl2, with solid C favoured; the co-reactant by itself, from the clean face, goes on depositing its own metal", "125 to 225 °C": "the cycles deposit an excess of the co-reactant's metal, with solid Al2O3 favoured; the co-reactant by itself, from the clean face, goes on depositing its own metal", "250 °C": "the cycles deposit an excess of the co-reactant's metal, off the film's composition, with solid C favoured; the co-reactant by itself, from the clean face, goes on depositing its own metal", "275 to 350 °C": "the cycles deposit an excess of the co-reactant's metal, off the film's composition, with solid Al2O3 favoured; the co-reactant by itself, from the clean face, goes on depositing its own metal", "375 to 625 °C": "the cycles deposit an excess of the co-reactant's metal, with solid Al2O3 favoured; the co-reactant by itself, from the clean face, goes on depositing its own metal", "650 °C": "the cycles deposit an excess of the co-reactant's metal, off the film's composition, with solid Al2O3 favoured; the co-reactant by itself, from the clean face, goes on depositing its own metal"}, "°C": [100, 150, 200, 250, 300, 350, 400], "Cu in a cycle": [0, 0, 0, 0], "Al in a cycle": [0.0067, 800, 4500, 290000, 1500000, 2000000, 850000], "Cu from the precursor alone, with no sink for its carbon": [0, 0, 0, 0, 0, 0, 0], "Cu from the precursor alone, if its residues can form solids, and its carbon graphite, with no barrier": [0, 0, 0, 0, 0, 0, 0], "atoms from AlH(CH3)2 alone, in one dose after a long exposure of the clean face": [880, 13000, 110000, 620000, 2500000, 4500000, 4200000], "still_changing_in_the_last_cycle": "50, 125, 200 to 225 and 325 to 375 °C", "C left in broken ligands by its first dose": [7.3, 7.3, 5.8, 5.8, 6.0, 6.4, 5.9], "at_100_°C_where_the_cycles_give_no_growth": {"left_on_each_nm2": {"Al*": 12, "F*": 8.0, "Al(CH3)*": 1.4}}}, "r²SCAN+rVV10": {"outcomes": {"50 to 150 °C": "no growth of CuAl2, with solid Al2O3 favoured; the co-reactant by itself, from the clean face, goes on depositing its own metal", "175 to 300 °C": "the cycles deposit an excess of the co-reactant's metal, with solid Al2O3 favoured; the co-reactant by itself, from the clean face, goes on depositing its own metal", "325 to 400 °C": "the cycles deposit an excess of the co-reactant's metal, off the film's composition, with solid Al2O3 favoured; the co-reactant by itself, from the clean face, goes on depositing its own metal", "425 to 650 °C": "the cycles deposit an excess of the co-reactant's metal, with solid Al2O3 favoured; the co-reactant by itself, from the clean face, goes on depositing its own metal"}, "°C": [100, 150, 200, 250, 300, 350, 400], "Cu in a cycle": [0, 0, 0.019], "Al in a cycle": [0, 12000, 85000, 900000, 2300000, 2900000], "Cu from the precursor alone, with no sink for its carbon": [0, 0, 0, 0, 0, 0, 0], "Cu from the precursor alone, if its residues can form solids, and its carbon graphite, with no barrier": [0, 0, 0, 0, 0, 0, 0], "atoms from AlH(CH3)2 alone, in one dose after a long exposure of the clean face": [900, 14000, 28000, 290000, 2000000, 5700000, 4800000], "still_changing_in_the_last_cycle": "150 to 175 and 375 to 425 °C", "C left in broken ligands by its first dose": [7.5, 5.8, 5.8, 5.9, 6.2, 6.1, 6.0]}, "optB88-vdW": {"outcomes": {"50 °C": "no growth of CuAl2, with solid Al2O3 favoured; the co-reactant by itself, from the clean face, goes on depositing its own metal", "75 to 100 °C": "no growth of CuAl2, with solid C favoured; the co-reactant by itself, from the clean face, goes on depositing its own metal", "125 °C": "no growth of CuAl2, with solid Al2O3 favoured; the co-reactant by itself, from the clean face, goes on depositing its own metal", "150 °C": "growth, off the film's composition, with solid Al2O3 favoured; the co-reactant by itself, from the clean face, goes on depositing its own metal", "175 to 250 °C": "the cycles deposit an excess of the co-reactant's metal, with solid Al2O3 favoured; the co-reactant by itself, from the clean face, goes on depositing its own metal", "275 °C": "the cycles deposit an excess of the co-reactant's metal, off the film's composition, with solid C favoured; the co-reactant by itself, from the clean face, goes on depositing its own metal", "300 to 400 °C": "the cycles deposit an excess of the co-reactant's metal, off the film's composition, with solid Al2O3 favoured; the co-reactant by itself, from the clean face, goes on depositing its own metal", "425 to 650 °C": "the cycles deposit an excess of the co-reactant's metal, with solid Al2O3 favoured; the co-reactant by itself, from the clean face, goes on depositing its own metal"}, "°C": [100, 150, 200, 250, 300, 350, 400], "Cu in a cycle": [0, 0.2, 0, 0], "Al in a cycle": [0, 10, 100, 1000, 35000, 140000, 380000], "Cu from the precursor alone, with no sink for its carbon": [0, 0, 0, 0, 0, 0, 0], "Cu from the precursor alone, if its residues can form solids, and its carbon graphite, with no barrier": [0, 0, 0, 0, 0, 0, 0], "atoms from AlH(CH3)2 alone, in one dose after a long exposure of the clean face": [28, 500, 5300, 38000, 180000, 670000, 1500000], "still_changing_in_the_last_cycle": "125, 275 to 300 and 375 to 450 °C", "where_the_layer_swings_from_cycle_to_cycle_so_that_the_last_ones'_mean_is_given": "150 °C", "C left in broken ligands by its first dose": [7.3, 5.8, 5.8, 5.9, 6.3, 6.1, 5.9], "at_125_°C_where_the_cycles_give_no_growth": {"left_on_each_nm2": {"Al*": 12, "O*": 2.9, "AlH(CH3)*": 1.9}}}, "RPBE": {"outcomes": {"50 to 150 °C": "no growth of CuAl2, with solid C favoured; the co-reactant by itself, from the clean face, goes on depositing its own metal", "175 to 300 °C": "the cycles deposit an excess of the co-reactant's metal, with solid Al2O3 favoured; the co-reactant by itself, from the clean face, goes on depositing its own metal", "325 to 425 °C": "the cycles deposit an excess of the co-reactant's metal, with solid C favoured; the co-reactant by itself, from the clean face, goes on depositing its own metal", "450 to 650 °C": "the cycles deposit an excess of the co-reactant's metal, with solid Al2O3 favoured; the co-reactant by itself, from the clean face, goes on depositing its own metal"}, "°C": [100, 150, 200, 250, 300, 350, 400], "Cu in a cycle": [0, 0, 0, 0, 0, 0, 0], "Al in a cycle": [0, 0.013, 320, 810, 1100, 1200, 1700], "Cu from the precursor alone, with no sink for its carbon": [0, 0, 0, 0, 0, 0, 0], "Cu from the precursor alone, if its residues can form solids, and its carbon graphite, with no barrier": [0, 0, 0, 0, 0, 0, 0], "atoms from AlH(CH3)2 alone, in one dose after a long exposure of the clean face": [2.6, 48, 320, 810, 1100, 1300, 1700], "still_changing_in_the_last_cycle": "50 and 150 °C", "C left in broken ligands by its first dose": [7.0, 5.7, 5.7, 5.5, 5.5, 5.5, 5.4], "at_150_°C_where_the_cycles_give_no_growth": {"left_on_each_nm2": {"F*": 7.2, "Al*": 7.0, "O*": 2.7, "CCCHCC*": 0.94}, "most_limiting_step": "None was confirmed. Making CHC* + H* → CH2C* ten times faster both ways raises the growth a few cycles later from 8.3e-05 to 0.00017, the most of 18 tried that pile up no residue, but that gain fades. Over the last 20 of 200 more cycles the mean growth is 0.0003 with that haste, and 0.00038 without. No other step was followed so long."}}, "rev-vdW-DF2, if every adsorbate crowds every other": {"50 °C": "no growth of CuAl2, with solid Al2O3 favoured; the co-reactant by itself, from the clean face, goes on depositing its own metal", "75 to 200 °C": "no growth of CuAl2, with solid C favoured; the co-reactant by itself, from the clean face, goes on depositing its own metal", "225 °C": "no growth of CuAl2, with solid C favoured", "250 to 325 °C": "no growth of CuAl2, with solid C favoured; the co-reactant by itself, from the clean face, goes on depositing its own metal", "350 to 650 °C": "the cycles deposit an excess of the co-reactant's metal, with solid Al2O3 favoured; the co-reactant by itself, from the clean face, goes on depositing its own metal"}}, "one_simulated_cycle": {"about": "Cycle 100 of rev-vdW-DF2's simulation at 250 °C, on each nm². Only the largest amounts are given.", "doses": [{"dose": "Cu(hfac)(vtms)", "gases_given_off_less_taken_up": {"vtms(g)": 0.15, "Cu(hfac)(vtms)(g)": -0.15}, "left_after_its_purge": {"Al*": 11, "F*": 9.3, "O*": 3.5, "CH*": 0.19, "CH2*": 0.13, "AlH(hfac)*": 0.12}, "change_in_solids": {"Al(s)": -0.38, "CuAl2(s)": 0.12}}, {"dose": "AlH(CH3)2", "gases_given_off_less_taken_up": {"Al(CH3)3(g)": 590000, "H2(g)": 440000, "[AlH(CH3)2]2(g)": -400000, "AlH(CH3)2(g)": -86000, "[AlH(CH3)2]3(g)": -1800, "AlH2(CH3)(g)": 890, "CH4(g)": 0.96}, "left_after_its_purge": {"Al*": 11, "F*": 9.3, "O*": 3.5, "CH2*": 0.25, "CH*": 0.067}, "change_in_solids": {"Al(s)": 290000}}]}, "simulated_window_up_to_400_°C": {"rev-vdW-DF2": "none", "r²SCAN+rVV10": "none", "optB88-vdW": "none", "RPBE": "none", "agreement": "No functional has one.", "rev-vdW-DF2, if every adsorbate crowds every other": "none"}}